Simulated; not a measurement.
{"formula": "BaAg2RuCl8", "space_group": "P-1", "property": "relaxed structure and formation energy", "method": {"name": "r²SCAN+rVV10", "program": "dft"}, "notes": ["The hull is built from a list of measured and predicted phases of these elements, in the same method. Most of those were relaxed by a learned potential and then loosely by DFT, which in a few left the potential's cell as it was.", "In our tests the cohesive energies of 22 transition metals missed by 0.4 eV per atom on average, and a compound carries its elements' errors in proportion.", "A label such as Cl1 counts that element's sites, in the structure's order.", "The formation energy is relative to fcc Ag, bcc Ba, hcp Ru and Cl₂ molecules.", "Our list of phases has no other structure of this formula, so none was compared.", "Its gap is called direct or indirect in the zone of the magnetic cell, which is twice as large as the crystal's primitive cell and folds its bands.", "Without a U, the gap in r²SCAN+rVV10 of a compound with moments on an open d shell can be several times too narrow.", "The calculation leaves out spin–orbit coupling, which is strong on Ru, and can change or remove the moments, and with them the order and any gap.", "r²SCAN+rVV10 can choose the wrong magnetic order, or give one to a crystal that really has none."], "caution": "Some of these results are doubtful; see the notes after them.", "structure": {"cell": {"a": 6.313, "b": 6.152, "c": 8.403, "alpha": 62.67, "beta": 90.03, "gamma": 83.88}, "sites": [["Ag", "2i", 0.478, 0.2472, 0.2319], ["Ba", "1a", 0, 0, 0], ["Ru", "1b", 0, 0, 0.5], ["Cl", "2i", -0.0027, 0.3315, 0.2072], ["Cl", "2i", 0.1703, 0.2214, 0.6132], ["Cl", "2i", 0.3251, 0.8339, 0.4509], ["Cl", "2i", 0.4648, 0.715, 0.0861]], "relaxed_in": "r²SCAN+rVV10", "before_relaxation": {"source": "a calculated one from the Alexandria database", "space_group": "P-1", "cell": {"a": 6.308, "b": 7.072, "c": 8.633, "alpha": 68.62, "beta": 89.36, "gamma": 82.16}, "sites": [["Ag", "2i", 0.482, 0.3336, 0.211], ["Ba", "1a", 0, 0, 0], ["Ru", "1b", 0, 0, 0.5], ["Cl", "2i", 0.0762, 0.2456, 0.2375], ["Cl", "2i", 0.1483, 0.1891, 0.6358], ["Cl", "2i", 0.332, 0.8071, 0.5067], ["Cl", "2i", 0.4476, 0.7336, 0.0633]]}}, "values": {"formation_energy_eV_per_atom": -1.276, "energy_above_hull_meV_per_atom": 47, "cohesive_energy_eV_per_atom": 3.42, "band_gap_eV": 0.23, "gap_is_direct": true, "least_direct_gap_eV": 0.23, "density_g_per_cm3": 4.26, "volume_Å3_per_atom": 23.99, "magnetic_order": "antiferromagnetic", "kind_of_order_is_decided_in_this_method": true, "net_moment_μB_per_formula_unit": 0.0, "dimensions_of_bonding": 3, "is_polar": false, "nearest_neighbours_Å": {"Ru–Cl": 2.32, "Ag–Cl": 2.55, "Ba–Cl": 3.13}, "neighbours": {"Ag": "7 Cl at 2.55 to 3.37 Å [1 more Cl at 3.70 Å]", "Ba": "12 Cl (6 at 3.13 to 3.23 and 6 at 3.66 to 3.95 Å)", "Ru": "6 Cl (2 at 2.32, 2 at 2.33 and 2 at 2.37 Å) [RuCl₆ octahedron]", "Cl1": "1 Ru at 2.37 Å, 2 Ag at 3.01 and 3.37 Å and 2 Ba at 3.23 and 3.66 Å", "Cl2": "1 Ru at 2.33 Å, 1 Ba at 3.13 Å and 1 Ag at 3.18 Å", "Cl3": "1 Ru at 2.32 Å and 2 Ag at 2.65 and 2.75 Å", "Cl4": "2 Ag at 2.55 and 2.60 Å (93° apart) and 2 Ba at 3.15 and 3.89 Å"}, "shortest_distances_of_other_pairs_Å": {"Ag–Ag": 3.74, "Ag–Ru": 3.75}, "lowest_mixture_of_other_formulas": [{"formula": "BaRuCl6", "space_group": "C2/c", "share_of_atoms": 0.667, "formation_energy_eV_per_atom": -1.647, "structure_is_from": "Alexandria"}, {"formula": "AgCl", "space_group": "Fm-3m", "share_of_atoms": 0.333, "formation_energy_eV_per_atom": -0.673, "structure_is_from": "the Materials Project"}], "energy_above_that_mixture_meV_per_atom": 47}, "notes_on_the_results": {"notes": ["DFT reaches this structure both by itself and after a learned potential has taken the relaxation's first steps. No distortion of lower symmetry was looked for, except any that an order of spins or orbitals brings, so the crystal may be unstable against one.", "The crystal's relaxation moved far from the starting structure.", "Through its 7 Cl, Ag shares faces with 2 Ba and 1 Ru, edges with 2 Ag, 2 Ba and 1 Ru, and corners with 2 Ag and 1 Ba. Through its 12 Cl, Ba shares faces with 4 Ag and 2 Ru, edges with 4 Ag and 4 Ba, and corners with 2 Ag and 2 Ru. Through its 6 Cl, Ru shares faces with 2 Ag and 2 Ba, edges with 2 Ag, and corners with 2 Ba."], "on_the_method": {"known_error": "On compounds with a large volume per atom in our tests, it missed measured formation enthalpies by 0.06 eV per atom and volumes by 1.7% on average. Its competing phases and elements may have used any of our builds. Put on one zero, their energies agreed within 0.13 meV per atom in nine of ten, but about one magnetic run in fifty ended in another state."}}, "run_times": {"relaxation_and_ground_state": ["The learned potential PET-MAD, first guess at the structure, which DFT may not use (12 atoms): 14 s on 4 vCPUs (Intel Xeon).", "r²SCAN+rVV10 single point, 29 runs: from 8 s (12 atoms, 72 k-points, light settings) to 97 s (24 atoms, 192 k-points, spin-polarised) on 16 vCPUs, summing to 14 min.", "r²SCAN+rVV10 relaxation, 3 runs (12 atoms, spin-polarised): from 13 s (45 k-points, 2 steps) to 45 s (72 k-points, 7 steps) on 16 vCPUs (Intel Xeon), summing to 91 s.", "r²SCAN+rVV10 single point with band energies, 3 runs (24 atoms, 192 k-points, spin-polarised): from 2.1 min (bands at 30 k-points) to 3.0 min (bands at 155 k-points) on 16 vCPUs (Intel Xeon), summing to 7.7 min.", "Together these used 6.1 vCPU-hours."]}}